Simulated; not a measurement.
{"formula": "KEu(SO4)2", "space_group": "P-1", "property": "refractive index and optical absorption", "method": {"name": "r²SCAN by independent particles, moved to HSE06's gap, without excitons, local fields, phonons or spin–orbit coupling", "program": "dft", "known_error": "We have no test on magnets, and in our tests on 54 other crystals with direct gaps over 1.2 eV, it missed the refractive index measured below the gap by 3% on average."}, "notes": ["Spin–orbit coupling, which is left out, splits a partly filled f shell, and may change the gap and this spectrum markedly.", "The onsets share the error of HSE06's gap. We have no test on trivalent europium, whose empty 4f level may set the gap, and in our tests on three chalcogenides of divalent europium, whose gaps start from 4f levels, HSE06 was 1 to 1.5 eV narrower than the measured gap.", "Coordinates of k are in the reciprocal axes of the conventional cell.", "The remaining notes are on the crystal's structure and ground state.", "r²SCAN puts Eu's filled 4f levels too high, which narrows the gap of a compound of divalent Eu or closes it, and its volume can be 5% too small. It also binds trivalent Eu too weakly, by about 0.6 eV for each Eu atom beyond its usual error, in our test against measurement.", "Beside the open 4f shell of trivalent Ce, Eu or Yb, the gap in r²SCAN usually opens at the 4f levels, and was 4 to 8 times too narrow in our tests on five oxides.", "r²SCAN can choose the wrong magnetic order, or give one to a crystal that really has none."], "caution": "Some of these results are doubtful; see the notes after them.", "values": {"refractive_index_at_long_wavelengths": 1.69, "electronic_permittivity": 2.86, "refractive_index_at_589_nm": 1.77, "refractive_index_at_589_nm_by_polarisation": {"at 20° from b": 1.7, "at 45° from c": 1.77, "at 43° from a": 1.83}, "birefringence_at_long_wavelengths": 0.082, "birefringence_at_589_nm": 0.123, "abbe_number": 6.3, "onset_of_direct_absorption_at_1_per_μm_eV": 2.78, "onset_above_band_gap_eV": 0.04, "onset_of_direct_absorption_at_10_per_μm_eV": 2.87, "direct_absorption_at_589_nm_per_μm": 0, "efficiency_of_an_ideal_solar_cell_0.5_μm_thick_by_direct_absorption_percent": 7.3}, "structure": {"cell": {"a": 5.477, "b": 6.883, "c": 8.833, "alpha": 97.54, "beta": 93.21, "gamma": 89.12}, "sites": [["K", "2i", 0.2539, 0.3332, 0.2995], ["Eu", "2i", 0.2077, 0.196, 0.7751], ["S", "2i", 0.2573, 0.8176, 0.4379], ["S", "2i", 0.2609, 0.7233, 0.947], ["O", "2i", 0.0462, 0.6821, 0.432], ["O", "2i", 0.1077, 0.6787, 0.0703], ["O", "2i", 0.1807, 0.9618, 0.3335], ["O", "2i", 0.1705, 0.9044, 0.8905], ["O", "2i", 0.2477, 0.5609, 0.8197], ["O", "2i", 0.3145, 0.9116, 0.5942], ["O", "2i", 0.4747, 0.7042, 0.3823], ["O", "2i", 0.4816, 0.2514, 0.9933]], "relaxed_in": "r²SCAN", "starting_structure": "a guess, made by putting other elements into another crystal's structure, and relaxing or resizing it with learned potentials"}, "ground_state": {"method": "r²SCAN", "program": "dft", "energy_above_hull_meV_per_atom": 0, "magnetic_order": "ferromagnetic", "kind_of_order_is_decided_in_this_method": false}, "notes_on_the_results": {"notes": ["Every transition is moved up by 2.32 eV, which makes the least direct gap 2.78 eV, as in HSE06. The band gap in HSE06 is 2.74 eV, and without phonons nothing is absorbed between the two.", "The transition across r²SCAN's least direct gap, at the zone-boundary point k = (0.5, 0.5, −0.5), is forbidden or nearly so: its Kane energy 2|p|²/m is under 0.01 eV. No transition at that point up to 3.0 eV higher has a mean Kane energy of 1 eV. But absorption is strong just above that gap, so the transition across the least direct gap doesn't describe the edge.", "The polarisations' onsets lie close together: their spread, from where one reaches 1 per μm to where all do, is 0.03 eV.", "Up to 10 eV, the mean ε₂, smoothed by 0.1 eV, has peaks of 1.9 at 3.1 eV, 0.14 at 5.1 eV and 0.59 at 9.0 eV.", "Sunlight (AM1.5G) offers 3.6 mA/cm² above the band gap of 2.74 eV, of which a film 500 nm thick on a mirror, with no reflection at its front, absorbs 3.2. With only the radiative loss of a perfect absorber with that gap, a film's efficiency would be 7.3%. That is as uncertain as the absorption near the edge.", "The shift exceeds the gap that it corrects, so the strength of the absorption near the edge is uncertain. Where that absorption is strong, the index is uncertain too, even at long wavelengths. In a magnet one shift for all transitions is crude, and those within an ion's own shell, which colour many such crystals, are missing. Local fields, which are strong in a molecule or a molecular ion, would lower the index most along its bonds, and can halve the birefringence. r²SCAN misplaces the f levels of Eu, so the transitions from or to them are unreliable.", "The remaining notes are on the crystal's structure and ground state.", "Its Eu has a moment of about 6 μB, which marks it as trivalent, or nearly so. The real trivalent ion has no moment in its ground state, since its orbital moment, which is left out here, cancels its spin. r²SCAN also puts its one empty majority-spin 4f level at or just above the Fermi level, which closes any real gap or makes it far too narrow.", "The magnetic order is undecided, since the lowest states are too close to rank with confidence."]}, "run_times": {"this_property": ["HSE06 single point with band energies (24 atoms, 24 k-points, bands at 5 k-points, spin-polarised): 2.8 min on 16 vCPUs (Intel Xeon).", "r²SCAN single point with independent-particle optics (24 atoms, 140 k-points, 188 bands, k·p interpolation between the k-points, spin-polarised): 66 s on 16 vCPUs (AMD EPYC).", "r²SCAN single point with independent-particle optics (24 atoms, 140 k-points, 1 k-point for the optics, 52 empty bands, spin-polarised): 4.0 min on 16 vCPUs (Intel Xeon).", "Together these used 2.1 vCPU-hours."]}}